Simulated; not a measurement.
{"formula": "Ca2SbBr", "space_group": "C2/c", "property": "electric field gradients and quadrupole couplings", "method": {"name": "r²SCAN+rVV10", "program": "dft", "known_error": "In our tests on 74 crystals, 83 quadrupole couplings of various elements lay typically 10% from the measured ones, and within 25% four times in five, though small ones can be far off."}, "notes": ["The gradients are for atoms at rest. Vzz is the tensor's principal value of largest size. A coupling is the size of eQVzz/h, for the isotope's tabulated quadrupole moment Q (Stone, IAEA, INDC(NDS)-0833, 2021). A site's number counts its element's sites in the structure's order.", "Spin–orbit coupling is left out, which can move the gradients at and beside Sb. In our tests it moved some heavy elements' by next to nothing, and Bi's in Bi₂Se₃ by over half.", "The remaining notes are on the crystal's structure and ground state.", "The gap in r²SCAN+rVV10 is typically 20 to 30% too narrow, by our tests."], "caution": "Some of these results are doubtful; see the notes after them.", "values": {"sites": {"Ca1": {"Vzz_1e21_V_per_m2": -4.69, "asymmetry": 0.82, "isotope": "43Ca", "quadrupole_coupling_size_MHz": 4.63, "highest_NQR_line_MHz": 0.921}, "Ca2": {"Vzz_1e21_V_per_m2": 1.52, "asymmetry": 0.2, "isotope": "43Ca", "quadrupole_coupling_size_MHz": 1.5, "highest_NQR_line_MHz": 0.321}, "Sb1": {"Vzz_1e21_V_per_m2": 4.23, "asymmetry": 0.84, "isotope": "121Sb", "quadrupole_coupling_size_MHz": 55.6, "highest_NQR_line_MHz": 15.1}, "Sb2": {"Vzz_1e21_V_per_m2": -1.63, "asymmetry": 0.86, "isotope": "121Sb", "quadrupole_coupling_size_MHz": 21.4, "highest_NQR_line_MHz": 5.78}, "Br1": {"Vzz_1e21_V_per_m2": -2.78, "asymmetry": 0.73, "Vzz_axis": "at 52° to its shortest bond (to Ca)", "isotope": "79Br", "quadrupole_coupling_size_MHz": 20.8, "highest_NQR_line_MHz": 11.3}, "Br2": {"Vzz_1e21_V_per_m2": -1.3, "asymmetry": 0.38, "Vzz_axis": "at 48° to its shortest bond (to Ca)", "isotope": "79Br", "quadrupole_coupling_size_MHz": 9.71, "highest_NQR_line_MHz": 4.97}}}, "structure": {"cell": {"a": 8.818, "b": 17.66, "c": 7.719, "beta": 124.3}, "sites": [["Ca", "8f", 0.2402, 0.0618, 0.2291], ["Ca", "8f", 0.2423, 0.1872, 0.7703], ["Sb", "4e", 0, 0.6824, 0.25], ["Sb", "4e", 0, 0.9425, 0.25], ["Br", "4e", 0, 0.1949, 0.25], ["Br", "4e", 0, 0.4304, 0.25]], "relaxed_in": "r²SCAN+rVV10", "starting_structure": "a calculated one from the Alexandria database"}, "ground_state": {"method": "r²SCAN+rVV10", "program": "dft", "energy_above_hull_meV_per_atom": 30, "magnetic_order": "none"}, "notes_on_the_results": {"notes": ["By Löwdin's projections, Br1's p orbital along the axis of Vzz holds 1.83 electrons, and the two across it 1.83 each on average; Br2's p orbital along the axis of Vzz holds 1.83 electrons, and the two across it 1.83 each on average. These counts move charge from anions to cations, so they compare only between sites with like neighbours, and to about 0.03 electron. In our tests an imbalance of under 0.2 electron followed the gradient poorly.", "Where the asymmetry is near 1, Vzz's sign and axis say little."]}, "run_times": {"this_property": ["r²SCAN+rVV10 single point with electric field gradients (16 atoms, 90 k-points): 19 s on 16 vCPUs (Intel Xeon).", "r²SCAN+rVV10 single point (16 atoms, 90 k-points): 28 s on 16 vCPUs (Intel Xeon).", "Together these used 13 vCPU-minutes."]}}